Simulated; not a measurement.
{"property": "core-level binding energies and their shifts (XPS)", "surface": "bare Cu(111)", "species": "CpH (cyclopentadiene), adsorbed whole. 4 of its C are each bonded to 1 Cu of the surface.", "structure_from": "r²SCAN+rVV10 in our DFT code relaxed it, after a search with a learned potential. It's the lowest structure found in which the adsorbate stays whole, and its reactions, which may lead lower, weren't searched for. In that functional it lies at -0.93 eV from the clean slab and the free adsorbate.", "series": ["Core levels after adsorption of the cyclopentadienes on bare Cu(111), changing the alkyl groups", "Core levels after adsorption of CpH on the close-packed faces of bare metals, changing the metal", "Core levels after adsorption of CpH on the metals, nitrides and oxides that meet in selective deposition, changing the surface"], "slab": "The slab was cut from the bulk crystal, with 4 atomic layers. The lowest 2 are held at the bulk's places. Here its cell has 64 Cu, 5 C and 6 H in all, on 0.88 nm², which makes 1.14 of the added species per nm².", "definition": "A binding energy is the energy that takes one electron out of that atom's core shell, with the other electrons relaxed and the nuclei held, as in the main line of an X-ray photoelectron spectrum (XPS). It counts from the Fermi level. For a shift from a gas, the clean face's work function is added. A shift is this line less the other, so that a positive one is a higher binding energy. Its initial-state part is the change in the depth of the shell's Kohn–Sham level without a hole, and its final-state part is the rest, which is negative where the hole is better screened. Satellites, multiplets and vibrations are left out.", "method": "Plane-wave PAW DFT in VASP 6.6.1, in r²SCAN, RPBE and PBEsol, all on that one structure, with a cutoff of 450 eV, real-space projectors, Gaussian smearing of 0.15 eV, a shifted 4×4 mesh, and the Coulomb kernel cut off across the vacuum. The PAW files are Cu, C and H. Each energy is the difference of two self-consistent total energies, with and without the hole (ΔSCF). The hole is spherical and has no spin, and the rest of the core is frozen. The runs have no spin. The electron goes to the Fermi level. Our own classical correction, for a charge and its mirror image with the calculated dipole, takes out the repulsion of the hole's periodic images. Charges are Bader's, from critic2, and count the hole's own. They're only a rough guide to a shift, since a hole makes its atom's basin swell, and the border between two atoms of one element moves easily. So a species' gain of Bader electrons overstates what the hole draws from the slab, most of all where its atom is bonded to the surface. A bond here is a distance within about 0.4 Å of the sum of two covalent radii.", "scale": "The calculation gives only differences, so each functional is made to match one measured line of each element, which no shift depends on: C 1s at 290.84 eV in CH4 gas (as given by Wang and Chong, 2025); Cu 2p3/2 at 932.7 eV from the Fermi level in copper (as given by the X-Ray Data Booklet).", "known_errors": "Our lab check was on faces of metals, clean and with atoms or small molecules. r²SCAN missed 19 measured shifts of the substrate's own top atoms by 0.07 eV on average, or 20% of their mean size (RPBE by 0.06 eV and PBEsol by 0.06 eV), and by 0.1 at most, and had the right sign in 15 of the 15 of 0.2 eV or more. It missed 34 binding energies by 0.20 eV on average, or 0.05% (RPBE by 0.26 eV and PBEsol by 0.27 eV), and by 0.7 at most. In a change of those from one species or surface to another it missed by 0.29 eV, or 23% of the changes' mean size. That met our own marks. It had no case like this one, with such a species on this sort of substrate, so these values' errors may be larger. On the molecules by which we chose the PAW files, r²SCAN's shifts differed on average from those of all-electron PySCF, whose whole core relaxes, by 0.05 eV for C (1%; 10 molecules; 0.03 eV in the final-state part alone) and 0.09 eV for Cu (16%; 3 molecules; 0.10 eV in the final-state part alone). In tests on Al, Cu or Ru, a line moved by 0.02 eV on average and 0.07 at most with the holes twice as far apart, at the same coverage (6 holes, in PBEsol); by 0.01 eV on average and 0.02 at most with a finer k-mesh (6 holes, in PBEsol); by 0.04 eV on average and 0.14 at most with a cutoff of 600 eV and exact projectors (6 holes, in r²SCAN). At the top of a tall species the holes' distance moved one by 0.11 eV. No thicker slab of a metal was tested. No shift of a surface species from a free molecule was checked against measurements, and such a one also has the error of the face's vacuum level. The lines are for this coverage, and include the field of the species in the other cells. In three PBEsol tests outside metals, a quarter of the coverage moved a line by 0.14 to 0.37 eV, or 14 to 27% of the species' change to the vacuum level. A line also depends on its structure: bonds 0.02 Å shorter moved one molecule's Hf 4f by 0.22 eV.", "substrate": {"about": "Its own lines are of a hole in a supercell of 64 atoms of the bulk crystal, at the slab's calculated lattice. The scales' crystals have lattices of their own, so even a pure metal's line can differ a little from the one that sets its scale.", "binding_energy_eV": {"Cu 2p3/2": {"r²SCAN": 932.8, "RPBE": 932.81, "PBEsol": 932.81}}, "clean_face's_work_function_eV": {"r²SCAN": 4.85, "RPBE": 4.61, "PBEsol": 4.92}, "work_function_with_the_species_in_r²SCAN_eV": 3.72}, "lines": [{"line": "C 1s", "atom": "C1", "which_is": "C in CpH, bonded to H and 2 C, and to Cu of the surface", "atoms_like_it_with_itself": 4, "bond_lengths_ang": {"H": [1.08], "C": [1.4, 1.51], "surface Cu": [2.2]}, "height_over_the_clean_face's_outermost_heavy_atom_ang": 2.3, "binding_energy_eV": {"r²SCAN": 284.03, "RPBE": 284.04, "PBEsol": 284.15}, "shifts": [{"from": "free CpH's C bonded to H and 2 C (the one at 290.01 eV in r²SCAN, 1.35 and 1.49 Å from its heavy neighbours)", "eV": {"r²SCAN": -1.13, "RPBE": -1.32, "PBEsol": -1.07}, "initial-state_part_in_r²SCAN_eV": 2.05, "final-state_part_in_r²SCAN_eV": -3.18}], "in_r²SCAN": {"bader_charge_without_and_with_the_hole_e": [-0.14, -1.21], "species'_gain_of_bader_electrons_with_the_hole": 0.88, "range_of_the_like_atoms'_initial-state_shifts_from_this_one_eV": [-0.03, 0.2], "correction_for_the_hole's_images_already_included_eV": 0.0}}, {"line": "C 1s", "atom": "C2", "which_is": "C in CpH, bonded to 2 H and 2 C", "atoms_like_it_with_itself": 1, "bond_lengths_ang": {"H": [1.1, 1.11], "C": [1.51, 1.51]}, "height_over_the_clean_face's_outermost_heavy_atom_ang": 2.6, "binding_energy_eV": {"r²SCAN": 284.98, "RPBE": 284.96, "PBEsol": 284.95}, "shifts": [{"from": "free CpH's C bonded to 2 H and 2 C", "eV": {"r²SCAN": -1.11, "RPBE": -1.33, "PBEsol": -1.14}, "initial-state_part_in_r²SCAN_eV": 1.62, "final-state_part_in_r²SCAN_eV": -2.73}], "in_r²SCAN": {"bader_charge_without_and_with_the_hole_e": [0.03, -1.1], "species'_gain_of_bader_electrons_with_the_hole": 0.7, "correction_for_the_hole's_images_already_included_eV": -0.03}}, {"line": "Cu 2p3/2", "atom": "Cu3", "which_is": "surface Cu bonded to 9 Cu, and to 2 C of the species", "atoms_like_it_with_itself": 2, "bond_lengths_ang": {"Cu": "2.50 to 2.62", "species C": [2.19, 2.31]}, "height_over_the_clean_face's_outermost_heavy_atom_ang": 0.1, "binding_energy_eV": {"r²SCAN": 932.89, "RPBE": 932.87, "PBEsol": 932.88}, "shifts": [{"from": "the substrate's own line", "eV": {"r²SCAN": 0.08, "RPBE": 0.06, "PBEsol": 0.07}, "initial-state_part_in_r²SCAN_eV": 0.14, "final-state_part_in_r²SCAN_eV": -0.06}], "in_r²SCAN": {"bader_charge_without_and_with_the_hole_e": [0.11, 0.59], "correction_for_the_hole's_images_already_included_eV": 0.0}}], "agreement_of_the_functionals": {"shifts_whose_sign_they_agree_on": 2, "shifts_whose_sign_they_disagree_on": 0, "other_shifts_within_0.1_eV_of_zero_in_one_or_more": 1, "their_mean_span": "0.16 eV, or 21% of the shifts' mean size"}, "clean_face's_top_atoms'_binding_energies_in_r²SCAN_eV": ["Cu bonded to 9 Cu, 0.0 Å deep: 932.48", "Cu bonded to 12 Cu, 2.0 Å deep: 932.77"], "structure": {"about": "In Å, with z along the outward normal. The atoms with lines are numbered, and the rest of the species and the slab's nearest atoms follow.", "cell_ang": [[10.07, 0.0, 0.0], [-5.035, 8.721, 0.0], [0.0, 0.0, 20.0]], "atoms": ["C1 0.00 0.00 0.00", "C2 1.22 0.83 0.33", "Cu3 2.50 -0.54 -2.13", "C 1.86 -1.39 -0.08", "C 2.37 -0.09 0.01", "C 0.41 -1.34 -0.09", "H 2.43 -2.31 0.04", "H 3.39 0.13 0.30", "H 1.22 1.00 1.42", "H 1.26 1.83 -0.11", "H -1.00 0.31 0.28", "H -0.23 -2.20 0.04", "Cu -0.12 -0.52 -2.13", "Cu 1.19 1.69 -2.33", "Cu 4.99 -0.55 -2.30", "Cu 3.72 1.65 -2.30", "Cu 3.74 -2.75 -2.32", "Cu 1.20 0.15 -4.24", "Cu 3.70 0.16 -4.29", "Cu 1.19 -2.75 -2.32", "Cu 2.46 -1.98 -4.29", "Cu 3.68 5.98 -2.32", "Cu -1.34 1.66 -2.30", "Cu 7.45 -0.55 -2.31", "Cu 2.45 3.83 -2.29", "Cu 4.96 -4.89 -2.29", "Cu -2.59 3.81 -2.29", "Cu 4.96 3.81 -2.29"]}, "run_times": ["the ground state of a slab in VASP, in PBEsol and then RPBE and then r²SCAN (75 atoms): 2,360 s on 16 vCPUs (AMD EPYC).", "a core hole of a slab in VASP, in PBEsol and then RPBE and then r²SCAN, 3 runs (75 atoms): 1,598 to 1,926 s each on 16 vCPUs (AMD EPYC, Intel Xeon)."]}